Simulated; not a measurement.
{"fragment": "SiH2CH3", "formula": "SiCH5", "covered_by": "Cl*, 6 in the cell, or 5.7 a nm²", "face": "δ-Ni₂Si(100)", "about": "Part of a network of reactions for the thermal atomic layer deposition of Ni2Si on itself. The slab was cut from the crystal at rev-vdW-DF2's lattice (a = 5.016, b = 3.715, c = 7.040 Å), and is 6.9 Å thick, with its lowest 44% of atoms held and Ni outermost. In rev-vdW-DF2 it had the lowest surface energy, by only 1 to 3%, of 57 endings of 9 low-index faces that aren't polar, each in its smallest cell, at chemical potentials midway between those of the film's equilibria with its two neighbouring solids. In rev-vdW-DF2's tests of this slab with Cl, CO and an adatom, a finer k-mesh than the energies' moved an energy of adsorption by up to 0.007 eV (0.5%), a wider cell (where the site was the same) by 0.009 eV (0.7%), and more held layers by 0.07 eV (5.0%), where the percentages are of those energies' mean size. The film is taken to be this form of the crystal, though it may grow in another, or be amorphous.", "method": "Plane-wave PAW DFT in our DFT code. rev-vdW-DF2 made the structures and vibrations, from starts that learned potentials proposed, and r²SCAN+rVV10, optB88-vdW and RPBE are single points on those structures. optB88-vdW is close kin to rev-vdW-DF2, so their agreement shows little. RPBE has no dispersion, so it binds large fragments too weakly, to the slab and to each other. A star marks what is adsorbed. Energies are electronic, with no zero-point energy unless they say so. PET-MAD ran with D3 dispersion. The slab is Ni48Si24, with its lowest 32 atoms held, in a cell of 1.05 nm² by 25 Å, with a dipole correction. Its k-mesh is 2×2 shifted for structures and 3×3 for energies, which are extrapolated from a Gaussian smearing of 0.2 eV. Each energy had a search for lower electronic states. rev-vdW-DF2's also tested for a magnet, and the other methods have spin only where it found one. In a bond or a structure the slab's atoms are marked (s) and the layer's (l), and z is from the slab's highest atom under the layer alone. Atoms count as bonded within 1.22 times the sum of their covalent radii plus 0.1 Å, and hollows of different stacking aren't told apart. Wavenumbers are with the slab held still, so by the reduced mass the stretch of a bond to one of its atoms is too low, by up to about half where that atom is much the lighter. The layer is held still too, so the stretch of a heavy atom's bond to one of its light atoms can be several times too low. The layer's copies are spectators, and whatever the equation names is added to them. Every structure has that same count, which stay whole on the slab but are arranged anew, and its energy is taken against the layer alone, as its own search arranged it, which needn't be the lowest way. What is added can squeeze the spectators into the rest of a small cell, which can cost more than on a wide face at this coverage. Only a metal atom that is added, bare or in a complex, may bond to spectators, and not if one of its ligands is their like. Any other bond to one counts as another species, and so as another step. Whether such a layer would form, or last at a process's temperature, isn't tested here.", "the_layer_alone_in_rev-vdW-DF2": {"copies_by_their_bonds": {"Cl to 2 Ni": 4, "Cl to 1 Ni and 1 Si": 2}}, "known_errors": ["Against 9 binding energies of H, O and small molecules on Ru, Rh and Ir, derived from measurements, the mean absolute error was 0.33 eV (29% of the mean size) in rev-vdW-DF2, 0.49 (43%) in r²SCAN+rVV10, 0.33 (29%) in optB88-vdW and 0.29 (25%) in RPBE. In rev-vdW-DF2, all of them were too strong. RPBE's error is mostly that of NH₃ and two alkanes, which it binds too weakly or not at all. In rev-vdW-DF2, 7 differences between them of over 0.2 eV (0.61 on average) were 25% off, and 100% had the right sign. So rev-vdW-DF2 missed our pass mark (0.2 eV and 25%, with differences under 50% off and 85% right in sign). Trends between faces are barely tested. No measured case had a halogen, a precursor or a large ligand, or was on Mo or a compound.", "That check is of clean faces. Among spectators only two values were checked, water's binding among O on Ru and CO's barrier to burning among O on Rh (with 0.44 of a layer, against the measured 0.5), and the mean absolute error was 0.18 eV (20% of the mean size) in rev-vdW-DF2, 0.33 (37%) in r²SCAN+rVV10, 0.18 (21%) in optB88-vdW and 0.27 (30%) in RPBE. These are too few for a pass.", "A lower arrangement may exist. A fragment that is no step's reactant has seldom had such a start.", "Of 161 random states and tops on covered faces, a search twice as long from another seed found one lower by over 0.1 eV for 29 (18%), by 1.12 eV at most, and only a higher one for 25. It found one for 1 of the 2 that had none.", "In 14 random cases with no spin in the narrower cells, VASP's r²SCAN+rVV10 gave the saddles' heights over their two ends within 0.008 eV of this program's on average (1.0% of their mean size), and 0.04 eV at worst."], "search": "The learned potential PET-MAD relaxed 64 starts, and then 32 changes to the lowest. Some were set aside, as it bonded to a spectator (12 starts); it broke up (6 starts); a spectator rose out of contact with the slab (1 start). Another learned potential relaxed the lowest again. DFT relaxed 5 of the proposed structures.", "reaction": "CH4(g) + SiH4(g) → SiH2CH3* + 1.5 H2(g)", "its_energy_eV": {"covered": {"rev-vdW-DF2": -1.12, "r²SCAN+rVV10": -1.35, "optB88-vdW": -1.06, "RPBE": -0.11, "range": "1.24 eV, 136% of their mean size (0.29 eV without RPBE)", "signs": "agree"}, "clean": {"rev-vdW-DF2": -1.74, "r²SCAN+rVV10": -2.05, "optB88-vdW": -1.53, "RPBE": -0.94}}, "rise_from_the_clean_face_eV": {"rev-vdW-DF2": 0.63, "r²SCAN+rVV10": 0.7, "optB88-vdW": 0.47, "RPBE": 0.82, "range": "0.35 eV, 53% of their mean size (0.23 eV without RPBE)", "signs": "agree"}, "in_rev-vdW-DF2": {"bonded": "Si to 2 Ni; H to 1 Ni", "bonded_on_the_clean_face": "Si to 3 Ni; H to 1 Ni (×2)", "bonds_to_the_slab_Å": {"Si5–Ni(s)": [2.29, 2.33], "H6–Ni(s)": [1.6]}, "own_bonds_Å": {"C1–H2": 1.1, "C1–H3": 1.1, "C1–H4": 1.1, "C1–Si5": 1.87, "Si5–H6": 1.69, "Si5–H7": 1.49}, "bader_charge_e": 0.28, "bader_charges_e": {"C1": -0.74, "H2": 0.06, "H3": 0.03, "H4": 0.04, "Si5": 2.02, "H6": -0.49, "H7": -0.63}, "work_function_eV": {"the_layer_alone": 5.86, "with_it": 5.32}, "wavenumbers_cm-1": "62 105 127 167 181 281 421 629 675 714 741 884 1175 1230 1388 1400 1557 2152 2944 3018 3058", "to_the_nearest_spectators_Å": ["H2–Cl(l) 2.50", "H7–Cl(l) 2.68", "H6–Cl(l) 3.44"], "structure_Å": "C1 0.00 0.00 2.77; H2 0.50 -0.95 2.54; H3 -0.53 -0.10 3.73; H4 0.76 0.78 2.88; Si5 -1.25 0.51 1.48; H6 -2.36 -0.76 1.50; H7 -2.05 1.64 2.02; Ni(s) -0.58 0.93 -0.71; Ni(s) -2.25 -0.83 -0.10; Cl(l) 2.03 -2.58 1.43; Cl(l) -4.11 3.26 1.46; Cl(l) -4.61 -3.35 1.18"}, "run_times": ["a search for a fragment's layers with the learned potential PET-MAD (86 atoms): 2,637 s on 16 vCPUs (AMD EPYC).", "anneals by molecular dynamics, and relaxations with a learned potential, and not DFT (78 atoms): 63 s on one shared H100.", "relaxations with a learned potential, and not DFT, 2 runs (78 to 85 atoms): 1 s each on one shared H100.", "rev-vdW-DF2 relaxation of a slab in our DFT code, 10 runs (78 to 85 atoms): 54 to 313 s each on 16 vCPUs (AMD EPYC, Intel Xeon).", "rev-vdW-DF2 single point on a slab in our DFT code, with a search for lower electronic states, 4 runs (78 to 85 atoms): 24 to 548 s each on 16 vCPUs (AMD EPYC, Intel Xeon).", "a search for a fragment's poses with the learned potential PET-MAD (79 atoms): 317 s on 16 vCPUs (Intel Xeon).", "a search for a fragment's poses among spectators with the learned potential PET-MAD (85 atoms): 276 s on 16 vCPUs (Intel Xeon).", "r²SCAN+rVV10 single point on a slab in our DFT code, with a search for lower electronic states, 2 runs (78 to 85 atoms): 133 to 167 s each on 16 vCPUs (AMD EPYC).", "optB88-vdW single point on a slab in our DFT code, with a search for lower electronic states, 2 runs (78 to 85 atoms): 63 to 68 s each on 16 vCPUs (AMD EPYC).", "RPBE single point on a slab in our DFT code, with a search for lower electronic states, 2 runs (78 to 85 atoms): 35 to 69 s each on 16 vCPUs (AMD EPYC, Intel Xeon).", "rev-vdW-DF2 force constants of an adsorbate by finite differences in our DFT code, 2 runs (85 atoms): 626 to 816 s each on 16 vCPUs (Intel Xeon)."]}